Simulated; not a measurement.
{"formula": "C8H12Cl2O4", "space_group": "P2_1/c", "property": "Bader charges", "method": {"name": "r²SCAN+rVV10, with Bader's analysis of the density", "program": "our DFT code", "known_error": "In our tests on over 100 crystals, our DFT code's and VASP's mean charges of an element differed by 0.01 e in the median, and by about 0.3 e at most, in perchlorates, where our DFT code's match a calculation with all the electrons."}, "notes": ["Sites are numbered by element in the order of the structure's list, and are given only where an element's atoms differ by 0.05 e or more.", "A Bader charge is not an oxidation state: in a salt it's usually smaller, and in an alloy it also counts how the atoms share the space.", "Our own script averages the atoms' charges, and gives any maximum of the density on a bond between two like atoms of a non-metal or metalloid to those atoms.", "The remaining notes are on the crystal's structure and ground state.", "In a crystal of molecules, the gap in r²SCAN+rVV10 was typically 35 to 45% narrower than by G₀W₀ in our tests."], "values": {"mean_charges_e": {"C": 0.56, "H": 0.07, "O": -1.19, "Cl": -0.28}, "charges_of_unlike_sites_e": {"C1": 0.03, "C2": 0.42, "C3": 0.08, "C4": 1.71, "H1": 0.01, "H2": 0.04, "H3": 0.05, "H4": 0.05, "H5": 0.13, "H6": 0.14, "O1": -1.15, "O2": -1.24}, "mean_basin_volumes_Å3": {"C": 7.3, "H": 6.1, "O": 15.1, "Cl": 30.1}}, "structure": {"cell": {"a": 7.834, "b": 9.579, "c": 6.912, "beta": 100.99}, "sites": [["C", "4e", 0.0165, 0.0751, 0.4723], ["C", "4e", 0.143, 0.1495, 0.6302], ["C", "4e", 0.3947, 0.5596, 0.7493], ["C", "4e", 0.4395, 0.1301, 0.7779], ["H", "4e", 0.0659, 0.0771, 0.3343], ["H", "4e", 0.105, 0.6343, 0.0539], ["H", "4e", 0.1023, 0.1455, 0.7727], ["H", "4e", 0.163, 0.2582, 0.5922], ["H", "4e", 0.3571, 0.6047, 0.8799], ["H", "4e", 0.413, 0.0524, 0.271], ["O", "4e", 0.3084, 0.0779, 0.648], ["O", "4e", 0.4269, 0.2225, 0.8936], ["Cl", "4e", 0.222, 0.5876, 0.5451]], "relaxed_in": "r²SCAN+rVV10", "starting_structure": "a measured one from the Crystallography Open Database"}, "ground_state": {"method": "r²SCAN+rVV10", "program": "our DFT code", "energy_above_hull_meV_per_atom": 205, "magnetic_order": "none"}, "notes_on_the_results": {"notes": ["The remaining notes are on the crystal's structure and ground state.", "Its volume ends 9% smaller than in the measured structure from which it began. The calculation leaves out thermal and zero-point expansion."]}, "run_times": {"this_property": ["Our DFT code, r²SCAN+rVV10 single point with Bader charges (52 atoms, 80 k-points): 19 s on 16 vCPUs (AMD EPYC)."]}}